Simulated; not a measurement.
{"subject": "Diffusion of one Pt adatom on Ni(110)", "series": ["Adatoms on Ni(110), in which the adatom changes", "Pt adatoms on metals' fcc (110) faces, in which the substrate's metal changes"], "substrate": "The cell has Ni₈₄ and one adatom, in 10.05 × 10.66 Å at 90°, and is 23.5 Å high. It was cut from the fcc crystal (a = 3.554 Å in RPBE), with close-packed rows along x, and its lowest 36 atoms are held. In RPBE the slab's moments of over 0.3 μB are all parallel. The clean slab was relaxed in each semilocal method, also from one random shake, which found nothing lower by over 0.02 eV. No other reconstruction was tried, whatever the real face does.", "method": {"RPBE": "Plane-wave PAW in the DFT code, with a cutoff of 420 eV (the middle of a smooth one), 3 × 3 k-points centred on Γ, Gaussian smearing of 0.15 eV extrapolated to zero, and a dipole correction. Spin is collinear, with a free moment. Each site and saddle is converged to 0.03 eV/Å on DFT's own forces, and each saddle's DFT curvature along its path is negative or nearly zero, unless a doubt says otherwise. Forces had an SCF tolerance of 1e-6 eV an atom, which is looser than the default. Each energy had the default, and the program's search for lower electronic states. In a magnetic slab that search keeps the order of the slab's moments.", "r²SCAN+rVV10": "Converged in the same way at its own lattice constant (-2.5%), with a cutoff of 570 eV. Its points began at RPBE's, and it had no search of its own for other sites or paths.", "search": "The learned potential PET-OMat-S v1.0.0, corrected to this case's 46 RPBE points, proposed the structures. From 7 unlike places it found 1 site and traced 2 paths between sites, and 2 exchanges with one surface atom, of which DFT followed the lowest if it came within about 0.6 eV of the hops. Every energy here is DFT's, but which sites a saddle joins, and the stability of each point in other directions, rest on that corrected potential.", "left_out": "The energies have no zero-point or thermal part, and no spin–orbit coupling. The cell is neutral, and the surface has no defects but those named."}, "known_errors": ["Against 87 measured barriers on flat faces, mostly of metals, r²SCAN+rVV10's median error is 26% (0.08 eV), more often too high than too low, which misses our mark of 20%. Between cases that share an adatom or a substrate and differ by over 0.1 eV, it has the right order in 169 of 186 pairs, with a mean error of 47% of the mean difference. The measurements have errors too, and those of different laboratories sometimes differ severalfold. On the 67 that all three have, the median errors are 25% in r²SCAN+rVV10, 26% in PBEsol and 19% in RPBE.", "Against 26 measured adsorption energies of metal atoms, nearly all on metals, r²SCAN+rVV10's median error is 26% (0.53 eV; always guessing the measured median gives 15%), and it binds too strongly in 21. That misses our mark of 10%.", "A harder search from other starts, begun on another potential, was made for 24 random cases of this sort. It changed none of 31 barriers by over 0.03 eV, and 2 more had a value in only one of the searches. Rearranged structures are only met by chance, and it met one over 0.1 eV below the usual search's lowest in 1 of those cases. In one its lowest site was 1.6 eV (20%) higher.", "In 15 random cases on flat metals, two more layers with a finer k-mesh and more vacuum changed barriers by a mean of 0.01 eV (2% of their mean size) and at most 0.03 eV, and adsorption energies by a mean of 0.04 eV (1% or less of their mean size) and at most 0.14 eV. In 1 case the larger cell gave no barrier. In one more the two cells' lowest sites were unlike structures, 2.8 eV apart.", "In 11 random cases on flat metals, a wider cell changed barriers by a mean of 0.01 eV (3% of their mean size) and at most 0.07 eV, and adsorption energies by a mean of 0.04 eV (1% of their mean size) and at most 0.11 eV. In one more the two cells' lowest sites were unlike structures, 1.1 eV apart."], "meanings": "An adsorption energy is from the clean slab and the free atom, and is negative where the atom binds. A barrier for hopping is the highest saddle on the lowest route that was found from the adatom's lowest site to a copy of it, less that site's energy. A structure counts as rearranged, and not as a site, if an atom of the slab has left its place, or if the adatom lies over 2 Å below where it would touch the slab from above (by covalent radii). In an exchange the adatom takes a surface atom's place, and that atom becomes the adatom. Its barrier also counts from the lowest site.", "energies_eV": {"barrier for hopping, in the easiest direction": {"RPBE": 0.515, "r²SCAN+rVV10": 0.622}, "barrier for hopping, in any other direction": {"RPBE": 1.497, "r²SCAN+rVV10": 1.802}, "barrier for exchange with a surface atom": {"RPBE": 0.484, "r²SCAN+rVV10": 0.514}, "adsorption energy": {"RPBE": -4.982, "r²SCAN+rVV10": -6.057}}, "rates_per_second": {"about": "At 25, 100, 250 and 400 °C, for crossing one copy of that saddle from the site that its barrier counts from, by transition-state theory with no tunnelling or recrossing. Every method takes RPBE's prefactors, which treat the adatom alone, on a held slab, as a quantum harmonic oscillator. The prefactors haven't been checked against measurements, and an error of 0.1 eV in a barrier changes a rate 49-fold at 25 °C and 5.6-fold at 400 °C.", "hopping, in the easiest direction": {"prefactor": "1.4e12, 1.4e12, 1.4e12, 1.4e12 (from vibrations of 1.8, 2.8 and 3.5 THz at the site, and 3.4 and 3.6 THz across the saddle)", "RPBE": "2.9e3, 1.6e5, 1.6e7, 2.0e8", "r²SCAN+rVV10": "4.4e1, 5.8e3, 1.5e6, 3.2e7"}, "hopping, in any other direction": {"prefactor": "1.9e12, 1.9e12, 1.9e12, 1.9e12 (from vibrations of 1.8, 2.8 and 3.5 THz at the site, and 2.4 and 4.0 THz across the saddle)", "RPBE": "9.3e-14, 1.1e-8, 7.1e-3, 1.2e1", "r²SCAN+rVV10": "6.5e-19, 8.6e-13, 8.2e-6, 6.0e-2"}, "exchange with a surface atom": {"prefactor": "1.4e12, 1.4e12, 1.4e12, 1.4e12 (assumed to be that for hopping in the easiest direction, so these rates may be tenfold off or more)", "RPBE": "9.5e3, 4.2e5, 3.2e7, 3.4e8", "r²SCAN+rVV10": "3.0e3, 1.7e5, 1.6e7, 2.1e8"}}, "routes_in_RPBE": {"barrier for hopping, in the easiest direction": "The route runs along the close-packed rows. On the corrected potential the route has 1 move, of 2.5 Å, and advances by (-2.5, 0.0) Å.", "barrier for hopping, in any other direction": "The route runs across the close-packed rows. On the corrected potential the route has 1 move, of 3.5 Å, and advances by (0.0, 3.5) Å.", "barrier for exchange with a surface atom": "On the corrected potential the Ni atom that is pushed out ends 4.5 Å from where the adatom was, across the close-packed rows."}, "sites_and_saddles_in_RPBE": {"lowest site": {"place": "a hollow of the trough", "nearest_neighbours_A": "1 Ni at 2.52, 4 Ni at 2.54", "height_over_the_clean_slab's_outermost_atom_A": 1.33, "most_displaced_atom_of_the_slab": "Ni, by 0.06 Å", "adatom's_Bader_charge_e": -0.52, "adatom's_Hirshfeld_moment_muB_along_the_top_layer's": 0.42, "change_in_the_work_function_eV": 0.1, "atoms_around_the_adatom_A": "Pt 0.00 0.00 0.00; Ni 0.00 0.00 -2.52; Ni 1.27 -1.78 -1.28; Ni 1.27 1.78 -1.28; Ni -1.27 -1.78 -1.28; Ni -1.27 1.78 -1.28; Ni -2.52 0.00 -2.46; Ni 2.52 0.00 -2.46"}, "saddle of the hop in the easiest direction": {"energy_over_the_lowest_site_eV": 0.515, "place": "a long bridge, in the trough", "nearest_neighbours_A": "2 Ni at 2.39, 2 Ni at 2.64", "height_over_the_clean_slab's_outermost_atom_A": 1.27, "most_displaced_atom_of_the_slab": "Ni, by 0.24 Å", "adatom's_Bader_charge_e": -0.49, "adatom's_Hirshfeld_moment_muB_along_the_top_layer's": 0.43, "change_in_the_work_function_eV": 0.07, "adatom's_rough_share_of_the_motion_along_the_path": 0.94, "atoms_around_the_adatom_A": "Pt 0.00 0.00 0.00; Ni 0.00 -2.01 -1.28; Ni 0.00 2.01 -1.28; Ni 1.23 0.00 -2.34; Ni -1.23 0.00 -2.33; Ni 2.49 -1.79 -1.23; Ni 2.49 1.79 -1.23; Ni -2.49 1.79 -1.23; Ni -2.49 -1.79 -1.23; Ni 0.00 1.80 -3.72; Ni 0.00 -1.80 -3.72"}, "saddle of the hop in another direction": {"energy_over_the_lowest_site_eV": 1.497, "place": "a short bridge, on a row", "nearest_neighbours_A": "2 Ni at 2.35", "height_over_the_clean_slab's_outermost_atom_A": 1.99, "most_displaced_atom_of_the_slab": "Ni, by 0.09 Å", "adatom's_Bader_charge_e": -0.42, "adatom's_Hirshfeld_moment_muB_along_the_top_layer's": 0.56, "change_in_the_work_function_eV": 0.1, "adatom's_rough_share_of_the_motion_along_the_path": 0.98, "atoms_around_the_adatom_A": "Pt 0.00 0.00 0.00; Ni 1.33 0.00 -1.94; Ni -1.33 0.00 -1.94; Ni 0.00 -1.76 -3.12; Ni 0.00 1.76 -3.12; Ni 1.26 3.54 -1.99; Ni -1.26 3.54 -1.99; Ni -1.26 -3.55 -1.99; Ni 1.26 -3.55 -1.99; Ni 3.79 0.00 -2.00; Ni -3.79 0.00 -2.00"}, "saddle of the exchange": {"energy_over_the_lowest_site_eV": 0.484, "nearest_neighbours_A": "1 Ni at 2.45, 1 Ni at 2.46, 1 Ni at 2.48, 1 Ni at 2.58, 1 Ni at 2.73", "height_over_the_clean_slab's_outermost_atom_A": 1.06, "most_displaced_atom_of_the_slab": "Ni, by 0.99 Å, with its neighbours 1 Ni at 2.34, 1 Ni at 2.36, 1 Pt at 2.46, 1 Ni at 2.57, 2 Ni at 2.65 Å", "adatom's_Bader_charge_e": -0.55, "adatom's_Hirshfeld_moment_muB_along_the_top_layer's": 0.4, "change_in_the_work_function_eV": 0.15, "adatom's_rough_share_of_the_motion_along_the_path": 0.51, "atoms_around_the_adatom_A": "Pt 0.00 0.00 0.00; Ni 0.73 0.33 -2.32; Ni -0.59 -2.32 -0.55; Ni -0.57 2.17 -1.05; Ni 1.87 -1.46 -1.01; Ni -1.75 0.27 -2.09; Ni 1.92 2.02 -0.99; Ni -2.99 -1.53 -1.02; Ni -0.54 -1.48 -3.46; Ni -3.06 2.09 -1.03; Ni 3.24 0.30 -2.18; Ni 0.74 -3.26 -2.26; Ni -0.54 2.11 -3.49"}, "end of the exchange": {"nearest_neighbours_A": "1 Ni at 2.52, 1 Ni at 2.54, 3 Ni at 2.56, 1 Ni at 2.57, 1 Ni at 2.60, 1 Ni at 2.63", "height_over_the_clean_slab's_outermost_atom_A": 0.19, "most_displaced_atom_of_the_slab": "Ni, by 2.60 Å, with its neighbours 1 Ni at 2.38, 1 Ni at 2.39, 1 Ni at 2.46, 1 Ni at 2.48, 1 Pt at 2.52 Å", "place": "in the place of the atom that it pushed out", "adatom's_Bader_charge_e": -0.57, "adatom's_Hirshfeld_moment_muB_along_the_top_layer's": 0.31, "change_in_the_work_function_eV": 0.03, "atoms_around_the_adatom_A": "Pt 0.00 0.00 0.00; Ni -1.40 -1.83 1.01; Ni 2.54 0.01 -0.17; Ni 1.27 -1.80 -1.32; Ni -1.28 1.79 -1.32; Ni 1.26 1.80 -1.32; Ni -2.57 0.00 -0.14; Ni -1.29 -1.79 -1.37; Ni -0.01 0.01 -2.63; Ni -0.03 -3.54 -0.14; Ni -0.01 3.56 -0.18; Ni 2.51 0.00 -2.61; Ni -2.53 0.01 -2.62"}}, "clean_surface": {"work_function_eV": {"RPBE": 4.36, "r²SCAN+rVV10": 4.4}, "top_layer's_d_band_centre_from_the_Fermi_level_eV": {"RPBE": {"Ni": -1.35}}, "largest_Hirshfeld_moment_of_an_atom_muB": {"RPBE": 0.8, "r²SCAN+rVV10": 0.97}}, "free_atom": {"moment_muB": {"RPBE": 2.0, "r²SCAN+rVV10": 2.0}}, "run_times": ["r²SCAN+rVV10 relaxation of a bulk metal in the DFT code (1 atoms): 9 s on 8 vCPUs (AMD EPYC).", "r²SCAN+rVV10 relaxation of a clean slab (84 atoms): 4,259 s on 16 vCPUs (AMD EPYC).", "RPBE relaxation of a bulk metal in the DFT code (1 atoms): 8 s on 8 vCPUs (AMD EPYC).", "RPBE relaxation of a clean slab, 2 runs (84 atoms): 78 to 284 s each on 16 vCPUs (AMD EPYC).", "search for sites and paths on the learned potential PET-OMat-S v1.0.0 (85 atoms): 339 s on 8 vCPUs (AMD EPYC).", "RPBE single points that steer the search in the DFT code, 6 runs (85 atoms): 125 to 144 s each on 16 vCPUs (AMD EPYC).", "search for sites and paths on the learned potential PET-OMat-S v1.0.0, corrected to the DFT points so far, 10 runs (85 atoms): 85 to 272 s each on 8 vCPUs (AMD EPYC, Intel Xeon).", "RPBE points that settle a minimum, and its search for lower states, in the DFT code, 2 runs (85 atoms): 209 to 307 s each on 16 vCPUs (AMD EPYC).", "RPBE points that settle a saddle, and its search for lower states, in the DFT code, 4 runs (85 atoms): 255 to 1,366 s each on 16 vCPUs (AMD EPYC).", "RPBE single point of a clean slab, with the search for lower states, in the DFT code (84 atoms): 291 s on 16 vCPUs (AMD EPYC).", "RPBE states of a free atom in the DFT code (1 atoms): 24 s on 8 vCPUs (AMD EPYC).", "RPBE single points for the adatom's vibrations in the DFT code, 3 runs (85 atoms): 314 to 394 s each on 16 vCPUs (AMD EPYC).", "r²SCAN+rVV10 single point of a clean slab, with the search for lower states, in the DFT code (84 atoms): 1,957 s on 16 vCPUs (AMD EPYC).", "r²SCAN+rVV10 states of a free atom in the DFT code (1 atoms): 323 s on 8 vCPUs (AMD EPYC).", "r²SCAN+rVV10 points that settle a minimum, and its search for lower states, in the DFT code (85 atoms): 1,851 s on 16 vCPUs (AMD EPYC).", "r²SCAN+rVV10 points that settle a saddle, and its search for lower states, in the DFT code, 3 runs (85 atoms): 1,626 to 4,365 s each on 16 vCPUs (AMD EPYC).", "search for sites and paths on the learned potential PET-MAD-S v1.6.0, corrected to the DFT points so far, 10 runs (85 atoms): 156 to 555 s each on 8 vCPUs (AMD EPYC, Intel Xeon).", "RPBE points that settle a saddle, and its search for lower states, in the DFT code (85 atoms): 39 s on one H100.", "r²SCAN+rVV10 points that settle a saddle, and its search for lower states, in the DFT code (85 atoms): 240 s on one H100."]}